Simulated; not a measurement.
{"title": "A matched pair for the selective deposition of SiGe or Ge: Ge₂H₆, with no inhibitor, on Cl-terminated SiGe and on SiO₂", "precursor": "Ge₂H₆ [digermane]", "series": ["Selective deposition: Ge₂H₆ [digermane], with no inhibitor, on two surfaces. The first is each member in turn, and the second is amorphous SiO₂ with 4.1 OH per nm²", "Selective deposition: each precursor, with no inhibitor, on two surfaces. The first is Si₀.₅Ge₀.₅(100)-(2×1), with one Cl on each dimer atom, and the second is amorphous SiO₂ with 4.1 OH per nm²"], "method": "Plane-wave PAW DFT, on periodic slabs. Learned potentials quenched any glass and proposed the poses and paths, and r²SCAN+rVV10 refined the lowest, so it gives the structures, bond lengths and charges. The other functionals' energies are single points on those structures, with hybrids only where the slab has a gap. A lower pose or path may exist, and only a few sorts of first reaction were searched.", "known_errors": "Such calculations failed our test of whether they predict a measured selectivity. A kinetic rule, which we fixed beforehand, turned their energies into a call of growth on one surface, on the other, or with no selectivity. It was right for 22 of 50 published cases (44%), where always saying “no selectivity” is right for 25. Of the 25 selective cases it got 6 and had 3 backwards, and it called 9 of the other 25 selective. Where all the functionals agreed it was right for 19 of 38. On 24 further cases it got 11, as does that same guess. This tests the slabs, the energies and that rule together, and says nothing of any one energy's accuracy. The simpler comparisons of rates that are given here weren't tested themselves, and neither they nor the methods' agreement should be read as a forecast of whether or where a film grows. Each surface is one small, ideal patch, which is taken to stay as it is. A rate is that of the most reactive site that was found, however scarce, so a face with few such sites can seem as reactive as one with many. Steps, grain boundaries, dirt, later reactions, the precursor's decomposition in the gas and the growth of nuclei are left out, so a ratio of first steps' rates isn't a film's selectivity. This method's transition states missed our check against measurements: r²SCAN+rVV10 put 18 of 19, mostly of small molecules on silicon and metals, lower against the gas than experiments do, and was off by 0.38 eV on average (76% of their mean size, or 3.7 decades in a rate at 250 °C), and rev-vdW-DF2 by 0.30 eV (59%). A second check judged r²SCAN+rVV10's mean errors by pass marks that we fixed beforehand. Its measurements are mostly of small molecules, and its desorptions mostly of weakly bound ones, near 200 K. The 55 free-energy barriers to desorption from metals were 22% off, mostly too high, which passes, but is no better than guessing one value for all (rev-vdW-DF2 was 30% off, mostly too low, and misses). Without Au and Ag r²SCAN+rVV10's error is 32%, which would miss. The 31 on bare oxides and graphite were 18% off, which passes (rev-vdW-DF2 was 29% off, and misses). The 20 prefactors of desorption were 1.5 decades off, mostly too high, which only just passes, but is no better than guessing one value for all. The 16 free-energy barriers to a first reaction on metals were 26% off, mostly too low, which misses (rev-vdW-DF2 was 26% off, mostly too low, and misses). The 14 free-energy barriers to a layer's decomposition on metals were 51% off, mostly too high, which misses, and is no better than guessing one value for all (rev-vdW-DF2 was 50% off, and misses). The worst was four times too high, in a perfect layer that left its fragments no free site, and 3 more layers gave no value. The 10 chances that a precursor reacts at a collision were 4.2 decades off, too high in 8, which misses, and is no better than guessing one value for all (rev-vdW-DF2 was 4.0 decades off, too high in 8, and misses). About half of those references are our estimates from the dose that saturates a face, whereas the calculation is for its best site. The 12 chances that H₂ or CH₄ reacts at a collision with a metal were 1.6 decades off, too high in 12, which passes (rev-vdW-DF2 was 1.0 decades off, too high in 10, and passes). The 43 full layers' densities were 27% off, which misses. On metals the outcome was right for 42 of 43 molecules that react on heating, and 18 of 27 that leave whole, which misses. Another 5 of its slowest cases hadn't ended. No rate was checked for a precursor of Mo, Ru or Hf, on a native oxide, or for any precursor on a layer. The SiO₂ slab isn't in its lowest form. The values here count from the slab as it was prepared, unless they say otherwise.", "definitions": "Energies are electronic ones, in eV, with no zero-point term. A binding energy, a top and a reaction energy count from the surface and the molecule apart, and are negative where they lie lower. A reaction's top is its highest saddle, or what stands in for one, and its products may lie higher still. Its barrier is that top above the whole molecule's bound state, as it's given. No barrier was searched between that state and the gas or a path's start, so the desorption barrier is taken as the binding's size. A reaction's values are those of the site where its path was followed, and its product may lie lower at another. A table of the fastest reaction's rates takes each method's own fastest at each temperature. A star marks what is bound to the surface, and ·H a molecule or ligand that has taken up a hydrogen.", "rates": {"about": "Rates are by transition-state theory, from each named method's energies on r²SCAN+rVV10's structures, with a value for each temperature. The spread is the range of the methods' logarithms. rev-vdW-DF2 and optB88-vdW are close kin, so their agreement shows little. Gases are ideal, with their translation, rigid rotation, symmetry number and spin. Calculated vibrations are r²SCAN+rVV10's harmonic ones, of the whole molecule and of the surface's light atoms that it engages. A small imaginary one counts as real, and any under 50 cm⁻¹ is raised to that. Estimated vibrations come from a rule of ours, which turns a gas's rigid motions into soft vibrations and is fitted to calculated ones, so their prefactors are only typical ones. On 919 calculated states, most of them outside that fit, it misses the free energy's thermal part by 12% on average (about 13-fold in a rate at 280 °C), and by far more with bulky ligands, so it's shifted to match a like calculated state where there is one. Every site is taken to cover 0.2 nm², to match the calculated one, to ignore its neighbours and to trap each molecule that strikes it while it's empty. Desorption follows from that by detailed balance. “At once” marks a constant over kT/h, about 10¹³ s⁻¹, where this theory fails and no spread is given. A reaction's rate is how fast an unreacted site is converted for good, if that were its only reaction. A product can fall back until its by-product leaves, or until a further step uses it up, which is assumed to take a second. Only the time that a site spends unreacted is counted, so a rate can exceed that step's. The rate includes the wait for a molecule, so it can't exceed the collisions, and methods that all reach that limit may still differ on the barrier. Tunnelling, other conformers and a weakly bound molecule's free gliding are left out, so the spread isn't the whole error. These are single steps on an ideal face, and not rates of growth.", "celsius": [400, 500, 600], "pressures_Pa": {"precursor": 10}}, "surfaces": {"Cl-terminated SiGe": {"is": "Si₀.₅Ge₀.₅(100)-(2×1), with one Cl on each dimer atom", "note": "The alloy is one random arrangement, with each layer half Ge and every dimer Si–Ge, whereas Ge gathers at a real face.", "slab's_band_edges_from_the_vacuum_eV": {"r²SCAN+rVV10": {"highest_filled": -6.31, "lowest_empty": -4.83}, "HSE06-D3(BJ)": {"highest_filled": -6.61, "lowest_empty": -4.71}}}, "SiO₂": {"is": "amorphous SiO₂ with 4.1 OH per nm²", "note": "This is one patch of 1.5 nm² of one glass, whose sites differ from each other and from other patches'. It has strained small rings, and hollows about 5 Å deep.", "slab's_band_edges_from_the_vacuum_eV": {"r²SCAN+rVV10": {"highest_filled": -8.15, "lowest_empty": -1.93}, "HSE06-D3(BJ)": {"highest_filled": -9.09, "lowest_empty": -1.75}}}}, "precursor_on_the_clean_surfaces": {"Cl-terminated SiGe": {"cell": "1.22 nm², 80 atoms before the gas, 2×2 k-points and 510 eV", "doubts": ["Some of these results are doubtful; see the notes after them."], "whole_molecule": {"held_by": "no bond or hydrogen bond, going by distances", "shortest_distances_Å": {"its Ge to the face's Cl": 3.66}, "binding_energy_eV": {"r²SCAN+rVV10": -0.25, "rev-vdW-DF2": -0.23, "optB88-vdW": -0.34, "HSE06-D3(BJ)": -0.33, "ωB97M-V": -0.29, "spread": "0.11 eV (44%)"}, "vibrations": "calculated", "desorption": {"log10_rate_constant_per_second": {"r²SCAN+rVV10": ["at once", "at once", "at once"], "rev-vdW-DF2": ["at once", "at once", "at once"], "optB88-vdW": ["at once", "at once", "at once"], "HSE06-D3(BJ)": ["at once", "at once", "at once"], "ωB97M-V": ["at once", "at once", "at once"]}}}, "fastest_reaction_by_r²SCAN+rVV10_at_500_C": {"equation": "Cl* + Ge₂H₆ → H* + GeH₂(GeH₃)Cl", "sort": "a swap of its H for the face's Cl", "lengths_at_its_top_Å": {"Cl–Si, parting": 2.36, "Ge–H, parting": 1.95, "Ge–Cl, forming": 2.64, "H–Si, forming": 1.58}, "barrier_eV": {"r²SCAN+rVV10": 1.41, "rev-vdW-DF2": 1.27, "optB88-vdW": 1.26, "HSE06-D3(BJ)": 1.37, "ωB97M-V": 1.49, "spread": "0.23 eV (16%)"}, "top_eV": {"r²SCAN+rVV10": 1.17, "rev-vdW-DF2": 1.04, "optB88-vdW": 0.92, "HSE06-D3(BJ)": 1.04, "ωB97M-V": 1.19, "spread": "0.27 eV (23%)"}, "vibrations": "calculated", "log10_prefactor_per_second_at_500_C": 11.6, "notes_on_the_results": {"doubts": ["A path with a saddle 0.18 eV lower was passed over, for its poorer product or its other stages."]}}, "log10_rate_of_the_fastest_reaction_per_site_per_second": {"r²SCAN+rVV10": [-8.9, -7.6, -6.7], "rev-vdW-DF2": [-7.9, -6.8, -5.9], "optB88-vdW": [-7.0, -6.0, -5.3], "HSE06-D3(BJ)": [-7.9, -6.8, -5.9], "ωB97M-V": [-9.1, -7.8, -6.8], "spread": [2.1, 1.8, 1.5]}, "other_reactions": [{"equation": "Ge₂H₆ → GeH₂(GeH₃)* + H*", "r²SCAN+rVV10": {"top_eV": 1.42, "reaction_energy_eV": 0.19}, "notes_on_the_results": {"doubts": ["At 500 °C its product mostly falls back."]}}], "notes_on_the_results": {"doubts": ["The search for poses also met a reacted state (Ge₂H₆ → GeH₃* + GeH₃(Cl)*, with what it took from the face in brackets) at about -0.5 eV in r²SCAN+rVV10, below the bound molecule and every product on the surface that is given. No path to it is given, so the molecule may be held more firmly than these values and rates suggest."]}}, "SiO₂": {"cell": "1.45 nm², 101 atoms before the gas, 1×1 k-points and 540 eV", "whole_molecule": {"held_by": "1 dihydrogen bond between its H and the face's H", "shortest_distances_Å": {"its H to the face's H": 1.8}, "bader_charge_of_the_bound_molecule_e": 0.05, "binding_energy_eV": {"r²SCAN+rVV10": -0.53, "rev-vdW-DF2": -0.52, "optB88-vdW": -0.73, "HSE06-D3(BJ)": -0.71, "ωB97M-V": -0.58, "spread": "0.21 eV (40%)"}, "vibrations": "calculated", "desorption": {"log10_prefactor_per_second_at_500_C": 15.3, "log10_rate_constant_per_second": {"r²SCAN+rVV10": [12.5, 12.9, 13.2], "rev-vdW-DF2": [12.6, 12.9, 13.2], "optB88-vdW": [11.1, 11.6, 12.0], "HSE06-D3(BJ)": [11.2, 11.8, 12.2], "ωB97M-V": [12.2, 12.6, 12.9], "spread": [1.5, 1.3, 1.2]}}}, "fastest_reaction_by_r²SCAN+rVV10_at_500_C": {"equation": "O–H* + Ge₂H₆ → O–GeH₂(GeH₃)* + H₂", "sort": "exchange of its H with the face's O–H", "lengths_at_its_top_Å": {"O–H, parting": 1.7, "Ge–H, parting": 2.03, "H–H, forming": 0.8, "Ge–O, forming": 2.88}, "barrier_eV": {"r²SCAN+rVV10": 1.74, "rev-vdW-DF2": 1.64, "optB88-vdW": 1.67, "HSE06-D3(BJ)": 1.9, "ωB97M-V": 1.83, "spread": "0.26 eV (15%)"}, "top_eV": {"r²SCAN+rVV10": 1.21, "rev-vdW-DF2": 1.11, "optB88-vdW": 0.94, "HSE06-D3(BJ)": 1.19, "ωB97M-V": 1.24, "spread": "0.30 eV (25%)"}, "vibrations": "calculated", "log10_prefactor_per_second_at_500_C": 11.7}, "log10_rate_of_the_fastest_reaction_per_site_per_second": {"r²SCAN+rVV10": [-9.2, -8.0, -7.0], "rev-vdW-DF2": [-8.5, -7.4, -6.5], "optB88-vdW": [-7.2, -6.2, -5.5], "HSE06-D3(BJ)": [-9.1, -7.9, -7.0], "ωB97M-V": [-9.5, -8.2, -7.2], "spread": [2.3, 2.0, 1.7]}, "other_reactions": [{"equation": "O–H* + Ge₂H₆ → O–GeH₃* + GeH₄", "r²SCAN+rVV10": {"top_eV": 1.57}}]}}, "comparison": {"about": "These are calculated steps on ideal slabs, and no forecast of whether or where a film grows, even where the methods agree. A rule that we built on such steps called 22 of 50 published cases of selective deposition rightly (44%), where always saying “no selectivity” gets 25. What follows comes from the same states as the rates above. The precursor's uptake is how often an empty site gains it for at least a second. Where the bound molecule stays that long, every collision is assumed to count, less any that a calculated saddle before that state turns back. Otherwise it's the collisions times the chance of its likeliest reaction that leaves its central atom there. It has a range where a product can fall back or carry that atom off, or where the whole molecule, if it ignored its neighbours, would fill most sites but leaves within a second, as the further step that uses that state up takes a second or no time. Where r²SCAN+rVV10 has a by-product leave within that second, its calculated exit is the further step, and gives no range.", "log10_of_the_precursor's_uptake_on_Cl-terminated SiGe_over_that_on_SiO₂": {"r²SCAN+rVV10": ["-5.3 to 0.3", "-6.4 to 0.3", "-7.1 to 0.3"], "rev-vdW-DF2": ["-6.3 to 0.6", "-7.2 to 0.5", "-7.9 to 0.5"], "optB88-vdW": ["-6.6 to 0.2", "-7.5 to 0.2", "-8.2 to 0.2"], "HSE06-D3(BJ)": ["-4.1 to 1.2", "-5.3 to 1.1", "-6.2 to 1.0"], "ωB97M-V": ["-4.2 to 0.4", "-5.3 to 0.4", "-6.2 to 0.4"], "spread": [2.5, 2.2, 2.0]}, "at_500_C": "By r²SCAN+rVV10, on Cl-terminated SiGe the precursor is taken up by reacting (Ge₂H₆ → GeH₂(GeH₃)* + H*), at under 10^-10 s⁻¹, or at about 10^-8 s⁻¹ if the product of another path (Cl* + Ge₂H₆ → H* + GeH₂(GeH₃)Cl), which can fall back or desorb, is used up at once. On Cl-terminated SiGe a reaction whose path wasn't found could be faster. On SiO₂ the precursor is taken up by reacting (O–H* + Ge₂H₆ → O–GeH₂(GeH₃)* + H₂), at about 10^-8 s⁻¹. Its calculated uptake is left undecided between the two by all 5 methods. It's under 10^-4 s⁻¹ on both by all 5 methods."}, "run_times": {"about": "Measured hours of all the calculations that this pair draws on, most of which other records share. A card is a GPU.", "programs": ["dft", "dft", "PET-MAD-S 1.6.0", "simple-dftd3 1.7"], "r²SCAN+rVV10": {"core_hours": 140.94}, "rev-vdW-DF2": {"core_hours": 6.23}, "optB88-vdW": {"core_hours": 9.02}, "HSE06-D3(BJ)": {"core_hours": 55.77}, "ωB97M-V": {"core_hours": 147.06, "card_hours": 0.01}, "searches, and other runs": {"core_hours": 148.83, "card_hours": 0.22}}}